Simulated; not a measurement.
{"formula": "Ti2FePtSb2", "space_group": "I-42d", "property": "point defect", "of": {"defect": "C on Sb's site"}, "method": {"name": "HSE06 supercell at one k-point, with the atoms held where r²SCAN left them after a search in PBEsol, and corrected for its size", "program": "VASP 6.6.1, with our DFT code for the band gap and the permittivities, and pydefect 0.10.1 for the correction"}, "notes": ["Charges from +3 to −1 were calculated, in a supercell of 60 atoms whose images lie 11.3 Å apart. There, at one mean-value k-point, away from Γ, VASP relaxed 14 defect structures with PBEsol, and then, with r²SCAN, the best at each charge that the defect held. A relaxation stops, often at its first step in the second functional, once it is predicted to gain under 4 meV more in the first or 8 meV in the second, and that gain is counted. One that runs out of steps may have up to 50 meV left. The size correction (after Kumagai and Oba) uses a static permittivity of 32 to 34 by axis.", "Each charge's spin was chosen at a k-point that splits degenerate levels, and in PBEsol unless another came close there, so a higher one may be the true one. Only the nearest neighbours are listed, so longer bonds may be left out.", "HSE06 may make the gap of a non-magnetic compound of Fe far too wide, as it does pyrite's by over 1 eV, so levels may lie nearer one edge or both than is given."], "caution": "Some of these results are doubtful; see the notes after them.", "values": {"host_band_gap_eV": 1.59}, "structure": {"cell": {"a": 6.056, "c": 11.966}, "sites": [["Ti", "8d", 0.2374, 0.25, 0.125], ["Fe", "4a", 0, 0, 0], ["Pt", "4b", 0, 0, 0.5], ["Sb", "8d", 0.769, 0.25, 0.125]], "relaxed_in": "r²SCAN", "starting_structure": "a calculated one from the Open Quantum Materials Database"}, "ground_state": {"method": "r²SCAN", "program": "our DFT code", "energy_above_hull_meV_per_atom": 0, "magnetic_order": "none"}, "notes_on_the_results": {"notes": ["VASP then ran HSE06 on four of the defect's structures and on the perfect cell, with the atoms held. Those are the states that were stable in r²SCAN or might become so, and the hybrid hasn't tested any other charge. The valence-band top is the perfect cell's highest level, moved by r²SCAN's step from its k-point to the true top, and the gap of 1.6 eV is HSE06's by our DFT code. These values leave out spin–orbit coupling, which narrows the ground state's gap by 0.05 eV.", "As the Fermi level rises through the gap, the defect's charge seems to go from +2 to +1, then 0. (+2/+1) isn't settled, and came out 0.06 eV above the valence-band top and 1.54 eV below the conduction-band bottom. (+1/0) isn't settled: at a charge of 0, a further electron may well be held like the one before it, but this method can't show by how much. It isn't known whether the defect can turn negative.", "Counting from the valence-band top, the study from r²SCAN's energies, in the same gap, has (+2/+1) at 0.47 eV; (+1/−1) unsettled at 0.70 eV.", "At a charge of +1, with two unpaired electrons, it has 2 Fe at 1.86 Å and 5 Ti at 2.18 to 3.15 Å, where Sb had 2 Fe at 2.55 Å, 2 Pt at 2.68 Å and 5 Ti at 2.84 to 3.03 Å (of which 2 Pt are now 3.22 Å away), and lies 0.7 Å off the site. At a charge of +2, with one unpaired electron, it has 2 Fe at 1.84 Å and 5 Ti at 2.17 to 3.17 Å, where Sb had 2 Fe at 2.55 Å, 2 Pt at 2.68 Å and 5 Ti at 2.84 to 3.03 Å (of which 2 Pt are now 3.21 Å away), and lies 0.7 Å off the site.", "At a charge of +2, HSE06 leaves a force of 0.9 eV/Å, net of any in the perfect cell, on an atom, so that state might gain up to some tenths of an eV by relaxing.", "At a charge of +2 and +1 the host's own atoms have taken moments in the hybrid, which the runs without spin lack. That can make it far too stable, so these levels and energies can't be trusted. This method has missed carriers that trap themselves on low-spin Co in its oxides, so it may miss one on Fe and Pt here, and a level near a band edge may in truth be deeper. That near the valence-band top, and at so high a charge, (+2/+1) may not lie in the gap at all, given the error of the correction for the cell's size.", "The remaining notes are on the crystal's structure and ground state.", "Without spin–orbit coupling, a narrow gap in r²SCAN of a compound of Sb, Te, Hg or Tl can be too wide as well as too narrow."], "on_the_method": {"known_error": "Only two deep acceptors' levels were checked, which were 0.06 and 0.13 eV deeper than measured."}}, "run_times": {"this_property": ["Our DFT code, r²SCAN single point (12 atoms, 75 k-points): 9 s on 4 vCPUs (AMD EPYC).", "Our DFT code, HSE06 single point with band energies (12 atoms, 75 k-points, bands at 4 k-points): 1.8 min on 16 vCPUs (AMD EPYC).", "Our DFT code, r²SCAN single point with band energies (12 atoms, 5×5×5 k-mesh, bands at 4 k-points): 9 s on 4 vCPUs (AMD EPYC).", "Our DFT code, r²SCAN DFPT Γ-point phonons, permittivity and Born charges with their ground state (12 atoms, 5×5×5 k-mesh, further k-points of its own for the field's response): 55 s on 16 vCPUs (AMD EPYC).", "pydefect, finite-size charge corrections, 20 runs: 2 s each on 4 vCPUs (AMD EPYC), summing to 40 s.", "Its runs, timed or not, include those on the perfect crystal, and the semilocal search for the defect's structures."]}}